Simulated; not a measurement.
{"formula": "Co8RuS8", "space_group": "Fm-3m", "property": "Raman spectrum", "method": {"name": "harmonic modes at Γ, from force constants by displacements in r²SCAN", "program": "The DFT code, with our own scripts for the modes and their symmetries", "known_error": "In our tests on 8 metals, half of 23 measured Raman lines were met within 2.1%, but three were 13 to 15% off."}, "notes": ["Only a few kinds of bond are examined in naming a mode's motion, so it may also stretch others.", "The lines' areas aren't calculated.", "The magnetic order has less symmetry than the atoms, and the modes are averaged over its domains, so any splitting that it causes is left out.", "Scattering by magnons is left out.", "The k-points can move a metal's low modes far: in our tests a denser mesh raised one by half in one metal, and made a large imaginary one real in another.", "The remaining notes are on the crystal's structure and ground state.", "r²SCAN puts the magnetic metals Cr, Fe and Co too low in energy beside many of their compounds, so this crystal's energy above the hull may be too high."], "caution": "Some of these results are doubtful; see the notes after them.", "structure": {"cell": {"a": 9.826}, "sites": [["Co", "32f", 0.3748, 0.3748, 0.3748], ["Ru", "4a", 0, 0, 0], ["S", "8c", 0.25, 0.25, 0.25], ["S", "24e", 0.2403, 0, 0]], "relaxed_in": "r²SCAN", "starting_structure": "a calculated one from the Materials Project"}, "values": {"lines_allowed_by_symmetry": 8, "strongest_line_cm-1": null, "strongest_line_percent_of_area": null, "strongest_line_efficiency_1e-9_per_cm_per_sr": null, "total_efficiency_1e-9_per_cm_per_sr": null, "lines": [{"frequency_cm-1": 156, "symmetry": "T2g", "kinetic_energy_and_motion": "Co 70%, S 30%"}, {"frequency_cm-1": 236, "symmetry": "Eg", "kinetic_energy_and_motion": "Co 75%, S 25%"}, {"frequency_cm-1": 251, "symmetry": "T2g", "kinetic_energy_and_motion": "Co 93%"}, {"frequency_cm-1": 292, "symmetry": "A1g", "kinetic_energy_and_motion": "Co 99%"}, {"frequency_cm-1": 350, "symmetry": "T2g", "kinetic_energy_and_motion": "S 98%; stretches Co–S"}, {"frequency_cm-1": 377, "symmetry": "T2g", "kinetic_energy_and_motion": "S 64%, Co 36%; stretches Co–S"}, {"frequency_cm-1": 428, "symmetry": "Eg", "kinetic_energy_and_motion": "S 75%, Co 25%; stretches Co–S"}, {"frequency_cm-1": 470, "symmetry": "A1g", "kinetic_energy_and_motion": "S 99%; stretches Co–S"}], "optical_modes_by_where_symmetry_allows_them": {"Raman": "2A1g + 2Eg + 4T2g", "infrared": "5T1u", "neither Raman nor infrared": "A2u + Eu + 2T1g + 2T2u"}}, "ground_state": {"method": "r²SCAN", "program": "dft", "energy_above_hull_meV_per_atom": 17, "magnetic_order": "antiferromagnetic"}, "notes_on_the_results": {"notes": ["In r²SCAN the crystal has no gap, so any laser would be in resonance.", "A separate calculation of its harmonic spectrum, by frozen waves, found no imaginary mode at its own wavevectors.", "The remaining notes are on the crystal's structure and ground state.", "DFT often gives a metal weak moments that the real one lacks, so this one's may not be real.", "In its magnetic order, a distortion strains the crystal by up to 0.3%, which is averaged out in the structure that is given."]}, "run_times": {"this_property": ["r²SCAN finite-difference Γ-point phonons with their ground state (34 atoms, 192 k-points, spin-polarised): 9.7 h on 16 vCPUs (Intel Xeon)."]}}